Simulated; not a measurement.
{"formula": "Ca2Mg3Rh2", "space_group": "C2/m", "property": "plasma frequency and Fermi velocity", "method": {"name": "r²SCAN", "program": "The DFT code and BoltzTraP2 26.3.1", "known_error": "In our tests on 28 metals, its plasma frequencies missed the measured ones by 13% in the median and were mostly too high, most of all in the magnets Fe and FeSn, at 1.7 and 2.6 times the measured."}, "notes": ["BoltzTraP2 interpolated the bands from 1016 irreducible k-points. The sums over the Fermi surface are at 300 K, without spin–orbit coupling. The plasma frequency is Drude's, unscreened. All electrons are taken to have one mean free path λ, which isn't calculated. Correlations that make electrons heavier are left out."], "values": {"plasma_frequency_eV": 4.46, "rms_fermi_velocity_1e5_m_per_s": 6.03, "resistivity_times_mean_free_path_1e-16_ohm_m2": 15.4, "lowest_plasma_frequency_eV": 3.89, "highest_plasma_frequency_eV": 4.81, "resistivity_times_mean_free_path_along_best_axis_1e-16_ohm_m2": 12.9, "resistivity_times_mean_free_path_along_worst_axis_1e-16_ohm_m2": 20.3}, "structure": {"cell": {"a": 10.438, "b": 4.241, "c": 7.545, "beta": 114.16}, "sites": [["Ca", "4i", 0.3559, 0, 0.2082], ["Mg", "2a", 0, 0, 0], ["Mg", "4i", 0.1439, 0, 0.4337], ["Rh", "4i", 0.3595, 0, 0.7982]], "relaxed_in": "r²SCAN", "starting_structure": "a calculated one from the Alexandria database"}, "ground_state": {"method": "r²SCAN", "program": "dft", "energy_above_hull_meV_per_atom": 9, "magnetic_order": "none"}, "notes_on_the_results": {"notes": ["The plasma frequency is 4.81 eV at 15° from the normal to the bc plane, 4.61 along b and 3.89 at 15° from c, with a root mean square of 4.46. On their own k-mesh, these sums have 0.45 states per eV and atom at the Fermi level.", "The resistivity times λ is 12.9 × 10⁻¹⁶ Ω m² at 16° from the normal to the bc plane, 14.8 along b and 20.3 at 16° from c, with a harmonic mean of 15.4."]}, "run_times": {"this_property": ["r²SCAN single point with band energies, 5 runs (7 atoms, 288 k-points): from 9 s (bands at 137 k-points) to 15 s (bands at 1,016 k-points) on 16 vCPUs (AMD EPYC), summing to 55 s.", "BoltzTraP2, band interpolation and Boltzmann transport, 3 runs (7 atoms): from 4 s (4 bands, 137 irreducible k-points) to 8 s (5 bands, 1,016 irreducible k-points) on 4 vCPUs (AMD EPYC), summing to 17 s.", "Together these used 16 vCPU-minutes."]}}